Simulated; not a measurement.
{"formula": "Dy2O3", "space_group": "R-3c", "property": "refractive index and optical absorption", "method": {"name": "r²SCAN by independent particles, moved to HSE06's gap, without excitons, local fields, phonons or spin–orbit coupling", "program": "our DFT code", "known_error": "We have no test with 4f electrons held in the core, and in our tests on 54 other crystals with direct gaps over 1.2 eV, it missed the refractive index measured below the gap by 3% on average."}, "notes": ["The 4f electrons of Dy are held in the core, so every transition from or to them is missing, and the real crystal can absorb light below these onsets.", "The remaining notes are on the crystal's structure and ground state.", "Dy is calculated as trivalent, with its 4f electrons held in the core, so their moment and levels are left out. Its PAW file is pslibrary's, regenerated with an added f projector that was set by agreement with VASP.", "The gap in r²SCAN is usually too narrow, but the 4f levels that are left out, above all Pr's and Tb's, can really lie inside a wide gap, and make the real one narrower still."], "caution": "The crystal's structure or ground state is in some doubt; see the notes after the results.", "values": {"refractive_index_at_long_wavelengths": 1.93, "electronic_permittivity": 3.71, "refractive_index_at_589_nm": 1.96, "refractive_index_at_589_nm_by_polarisation": {"across c": 1.97, "along c": 1.92}, "birefringence_at_long_wavelengths": 0.048, "birefringence_at_589_nm": 0.051, "abbe_number": 44, "onset_of_direct_absorption_at_1_per_μm_eV": 6.02, "onset_above_band_gap_eV": 0.21, "onset_of_direct_absorption_at_10_per_μm_eV": 6.39, "direct_absorption_at_589_nm_per_μm": 0, "efficiency_of_an_ideal_solar_cell_0.5_μm_thick_by_direct_absorption_percent": 0.0}, "measured": ["Measured on Dy2O3 (Ia-3): electronic permittivity 3.42 (optical region, evaporated thin film).", "Measured on Dy2O3 (cubic, Ia-3): refractive index 1.9757 (single crystal, at 589 nm, 298 K).", "Measured on Dy2O3 (Ia-3): refractive index 2.09.", "Measured on Dy2O3 (C, Ia-3): refractive index 1.974 (at 589 nm)."], "structure": {"cell": {"a": 5.78, "c": 15.031}, "sites": [["Dy", "12c", 0, 0, 0.1415], ["O", "18e", 0.2919, 0, 0.25]], "relaxed_in": "r²SCAN", "starting_structure": "a calculated one from the Open Quantum Materials Database"}, "ground_state": {"method": "r²SCAN", "program": "our DFT code", "energy_above_hull_meV_per_atom": 50, "magnetic_order_without_4f_moments": "none"}, "notes_on_the_results": {"notes": ["Every transition is moved up by 0.97 eV, which makes the least direct gap 6.01 eV, as in HSE06. The band gap in HSE06 is 5.81 eV, and without phonons nothing is absorbed between the two.", "The transition across r²SCAN's least direct gap, at Γ, is allowed: its Kane energy 2|p|²/m is 1.60 eV, as a mean over polarisations (0.00 across c and 4.8 along c). Another strong transition lies only 0.05 eV higher, and isn't counted.", "The polarisations' onsets lie close together: their spread, from where one reaches 1 per μm to where all do, is 0.02 eV.", "Up to 13 eV, the mean ε₂, smoothed by 0.1 eV, has peaks of 5.1 at 8.0 eV, 4.7 at 8.9 eV, 5.2 at 10.7 eV and 4.7 at 12.0 eV.", "The onsets share the error of HSE06's gap. In our tests on crystals other than halides to which it gave 4 to 6 eV, HSE06 missed 14 measured band gaps by 0.4 eV on average, nearly always too narrow, and 28 edges of absorption by as much, either way.", "The remaining notes are on the crystal's structure and ground state.", "The crystal lies 50 meV per atom above another structure of this formula, one from the Materials Project in space group Ia-3."]}, "run_times": {"this_property": ["Our DFT code, HSE06 single point with band energies (10 atoms, 50 k-points, bands at 6 k-points): 72 s on 16 vCPUs (AMD EPYC).", "Our DFT code, r²SCAN single point with independent-particle optics (10 atoms, 5×5×5 k-mesh, 92 bands, k·p interpolation between the k-points): 31 s on 4 vCPUs (AMD EPYC).", "Our DFT code, r²SCAN single point with independent-particle optics (10 atoms, 5×5×5 k-mesh, 1 k-point for the optics, 40 empty bands): 8 s on 4 vCPUs (AMD EPYC).", "Together these used 22 vCPU-minutes."]}}